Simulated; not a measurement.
{"formula": "Bi2Ge2Te5", "space_group": "P-3m1", "property": "band gap under pressure", "method": {"name": "r²SCAN+rVV10, from cells of slightly less and more volume with the shape and atoms relaxed, at 0 K", "program": "dft", "known_error": "In our tests of r²SCAN on nine mostly stiff crystals without moments, the gap's dE/d ln V was on average 1.0 eV from the measured one and its dE/dP 7 meV per GPa, though a soft crystal's error per GPa can be many times that."}, "notes": ["Its molecules, chains or layers are only weakly bound to one another, so the modulus, and any slope per GPa, is rough.", "The remaining notes are on the crystal's structure and ground state.", "Without spin–orbit coupling, the gap in r²SCAN+rVV10 of a compound of Pb, Bi or Po can be far wider than the real one, as it is in PbTe and Bi₂Te₃.", "With spin–orbit coupling a gap in r²SCAN+rVV10 is usually too narrow, so it needn't be nearer the real one than the gap without."], "caution": "Some of these results are doubtful; see the notes after them.", "values": {"gap_slope_with_pressure_meV_per_GPa": -154, "gap_slope_with_log_volume_eV": 5.21, "least_direct_gap_slope_with_log_volume_eV": 6.39, "hydrostatic_bulk_modulus_GPa": 33.7}, "structure": {"cell": {"a": 4.303, "c": 17.429}, "sites": [["Bi", "2c", 0, 0, 0.3124], ["Ge", "2d", "1/3", "2/3", 0.0966], ["Te", "1a", 0, 0, 0], ["Te", "2d", "1/3", "2/3", 0.4133], ["Te", "2d", "1/3", "2/3", 0.8087]], "relaxed_in": "r²SCAN+rVV10", "starting_structure": "a calculated one from the Materials Project"}, "ground_state": {"method": "r²SCAN+rVV10", "program": "dft", "energy_above_hull_meV_per_atom": 35, "band_gap_eV": 0.74, "band_gap_with_spin_orbit_eV": 0.0, "magnetic_order": "none"}, "notes_on_the_results": {"notes": ["With 2% less and more volume (steps of 0.02 in ln V), and the shape and atoms relaxed, the pressure changes by +0.75 and −0.60 GPa, which is a bulk modulus of 33.7 GPa. Each 1% of volume changes a by 0.22% and c by 0.57%.", "The r²SCAN+rVV10 gap changes by −104 meV when squeezed and by +104 meV when stretched, so dE/d ln V is 5.21 eV and dE/dP is −154.5 meV per GPa.", "The least direct gap changes by −129 meV when squeezed and by +127 meV when stretched, so its dE/d ln V is 6.39 eV and its dE/dP is −189.5 meV per GPa.", "Spin–orbit coupling closes the gap in r²SCAN+rVV10, so these values, which leave it out, may be far off."]}, "run_times": {"this_property": ["r²SCAN+rVV10 relaxation in a fixed cell, 7 runs (9 atoms, 225 k-points): from 7 s (1 step) to 16 s (5 steps) on 16 vCPUs (AMD EPYC), summing to 83 s.", "r²SCAN+rVV10 single point with band energies, 3 runs (9 atoms): from 13 s (144 k-points, bands at 27 k-points) to 13 s (98 k-points, bands at 28 k-points) on 4 vCPUs (AMD EPYC), summing to 39 s.", "Together these used 25 vCPU-minutes."]}}